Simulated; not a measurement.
{"formula": "Pd12Cu6Sn", "space_group": "R-3", "property": "Bader charges", "method": {"name": "r²SCAN, with Bader's analysis of the density", "program": "our DFT code", "known_error": "In our tests on over 100 crystals, our DFT code's and VASP's mean charges of an element differed by 0.01 e in the median, and by about 0.3 e at most, in perchlorates, where our DFT code's match a calculation with all the electrons."}, "notes": ["A Bader charge is not an oxidation state: in a salt it's usually smaller, and in an alloy it also counts how the atoms share the space.", "Our own script averages the atoms' charges, and gives any maximum of the density on a bond between two like atoms of a non-metal or metalloid to those atoms.", "Electrons between the atoms, as in an electride, count as an atom's unless the density has a maximum there.", "The values leave out spin–orbit coupling."], "structure": {"cell": {"a": 11.825, "c": 6.676}, "sites": [["Pd", "18f", 0.0128, 0.1421, 0.6628], ["Pd", "18f", 0.065, 0.5596, 0.6716], ["Cu", "18f", 0.0339, 0.2804, 0.3295], ["Sn", "3a", 0, 0, 0]], "relaxed_in": "r²SCAN", "starting_structure": "a calculated one from the Alexandria database"}, "values": {"mean_charges_e": {"Pd": -0.21, "Cu": 0.25, "Sn": 0.94}, "mean_basin_volumes_Å3": {"Pd": 15.5, "Cu": 11.5, "Sn": 14.5}}, "ground_state": {"method": "r²SCAN", "program": "our DFT code", "energy_above_hull_meV_per_atom": 31, "magnetic_order": "none"}, "run_times": {"this_property": ["Our DFT code, r²SCAN single point with Bader charges (19 atoms, 392 k-points): 28 s on 16 vCPUs (Intel Xeon)."]}}